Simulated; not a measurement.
{"formula": "MgFe2(PO4)2", "space_group": "P1", "property": "magnetic ordering temperature, exchange couplings and magnons", "method": {"name": "r²SCAN+U (U = 2.5 eV on Fe) fit to collinear orders' energies, with a classical Monte Carlo", "program": "The DFT code and UppASD 6.0.2", "known_error": "On oxides and fluorides with a U it was mostly too low, and came within a quarter of the measured ordering temperature for 7 of 9 in our first test but only 1 of 11 in a second, where it gave 0.1 to 2 times the measured one, and it was far too high for a ferromagnetic iodide."}, "notes": ["The couplings are from the energies of collinear orders, with the relaxed crystal held. 27 runs were made, in cells of up to 26 atoms. The k-meshes have 32 to 75 points.", "The magnons are from linear spin-wave theory without anisotropy.", "The Curie–Weiss temperature is much rougher than an ordering temperature, and can have the wrong sign where couplings compete.", "A coupling's neighbours are the number of such pairs that an atom of its first site has, on average.", "With the same couplings, quantum spins S would have mean-field and Curie–Weiss temperatures (S + 1)/S times as large as these classical ones.", "With a U the couplings and magnons may still be too strong. Classical spins order too low, which can hide that in the temperature.", "An element's sites are numbered as they come in the structure.", "The remaining notes are on the crystal's structure and ground state.", "In our tests on oxides, the gap in r²SCAN with a U missed measured ones by 0.5 eV on average, and was about as often too wide as too narrow.", "r²SCAN+U can choose the wrong magnetic order, or give one to a crystal that really has none."], "values": {"neel_temperature_K": 14, "mean_field_temperature_K": 23, "curie_weiss_temperature_K": -7.5, "model_keeps_the_order": true, "magnon_bandwidth_meV": 4.1, "fastest_magnon_speed_km_per_s": 1.2, "slowest_magnon_speed_km_per_s": 0.36, "mean_spins_with_what_they_induce_μB": {"Fe1": 4.0, "Fe2": 4.0}, "chief_couplings": [{"pair": "Fe1–Fe2", "distance_Å": 3.21, "neighbours": 1, "spins": "parallel", "J_meV": 2.11}, {"pair": "Fe1–Fe2", "distance_Å": 4.29, "neighbours": 1, "spins": "parallel", "J_meV": -0.03}, {"pair": "Fe1–Fe2", "distance_Å": 4.56, "neighbours": 1, "spins": "opposed", "J_meV": -0.09}, {"pair": "Fe1–Fe2", "distance_Å": 5.03, "neighbours": 1, "spins": "parallel", "J_meV": 0.01}, {"pair": "Fe1–Fe2", "distance_Å": 5.09, "neighbours": 1, "spins": "opposed", "J_meV": -0.5}, {"pair": "Fe1–Fe2", "distance_Å": 5.22, "neighbours": 1, "spins": "opposed", "J_meV": -0.23}, {"pair": "Fe1–Fe1", "distance_Å": 4.99, "neighbours": 2, "spins": "opposed", "J_meV": -0.61}, {"pair": "Fe1–Fe1", "distance_Å": 5.6, "neighbours": 2, "spins": "parallel", "J_meV": -0.12}, {"pair": "Fe1–Fe1", "distance_Å": 6.54, "neighbours": 2, "spins": "opposed", "J_meV": -0.62}, {"pair": "Fe2–Fe2", "distance_Å": 4.99, "neighbours": 2, "spins": "opposed", "J_meV": -1.59}, {"pair": "Fe2–Fe2", "distance_Å": 5.13, "neighbours": 2, "spins": "opposed", "J_meV": 0.04}, {"pair": "Fe2–Fe2", "distance_Å": 6.54, "neighbours": 2, "spins": "opposed", "J_meV": -0.31}]}, "structure": {"cell": {"a": 4.986, "b": 5.132, "c": 6.54, "alpha": 74.91, "beta": 87.43, "gamma": 67.2}, "sites": [["Mg", "1a", 0, 0, 0], ["Fe", "1a", 0.2293, 0.2887, 0.3586], ["Fe", "1a", 0.6544, 0.7954, 0.747], ["P", "1a", 0.3198, 0.4079, 0.8433], ["P", "1a", 0.5993, 0.6791, 0.2756], ["O", "1a", 0.1148, 0.7362, 0.7689], ["O", "1a", 0.1995, 0.2625, 0.0402], ["O", "1a", 0.3011, 0.6762, 0.2246], ["O", "1a", 0.333, 0.2319, 0.6812], ["O", "1a", 0.5612, 0.8789, 0.4261], ["O", "1a", 0.6327, 0.3889, 0.8812], ["O", "1a", 0.7178, 0.8057, 0.0682], ["O", "1a", 0.8104, 0.3692, 0.3843]], "relaxed_in": "r²SCAN+U (U = 2.5 eV on Fe)", "starting_structure": "a calculated one from the Materials Project"}, "ground_state": {"method": "r²SCAN+U", "program": "dft", "energy_above_hull_meV_per_atom": 37, "magnetic_order": "antiferromagnetic"}, "notes_on_the_results": {"notes": ["They are fitted to E = −Σ J e·e over pairs of unit vectors, so a positive J favours parallel spins. There are 16 couplings, out to 6.5 Å, which take in those of longer bonds. Of the couplings, 4 are too small to tell from none, and taken as none. The fit misses the energies by 0.01 meV per spin, where those energies span 5.7 meV per spin.", "All of one atom's couplings add up to: Fe1 +5.14, Fe2 +6.64 meV. In such a sum each counts as positive where it favours this order. In the model, parallel spins lie 3.9 meV per spin above this order, with the structure held.", "In the model this order is stable against every small turn, so no spiral, canting or other order lies lower."]}, "run_times": {"this_property": ["r²SCAN+U single point, 25 runs (26 atoms, spin-polarised): from 11 s to 34 s (both of those: 36 k-points) on 16 vCPUs (AMD EPYC), summing to 7.9 min.", "r²SCAN+U single point, 2 runs (13 atoms, 75 k-points, spin-polarised): 29 to 34 s each on 4 vCPUs (AMD EPYC).", "UppASD, classical Heisenberg Monte Carlo temperature scan with the model's ground state and spin waves (4 spins and 24 couplings per cell, supercells of some thousands of spins): 23 s on 16 vCPUs (AMD EPYC).", "Together these used 2.3 vCPU-hours."]}}